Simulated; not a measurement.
{"formula": "Ba3MgNb2O9", "space_group": "P-3m1", "property": "surface energy and band edges", "of": {"face": "(0 1 -1 2)", "termination": "half a plane of O, with BaNbO at 0.53 Å beneath it as cut"}, "method": {"name": "r²SCAN on a slab, with HSE06 for the band edges that are marked so", "program": "dft", "known_error": "In our tests on ten faces, ionisation energies were on average 0.4 eV off in HSE06 and 0.8 in r²SCAN, and up to 1.1 and 1.7 too low (MgO), and seven faces' affinities 0.3 and 0.4 eV off on average, and up to 0.9 and 1.2; the surface energy is untested."}, "notes": ["The cut leaves half of one plane on each side, and a face that ends in a whole plane can have very different values.", "The cut breaks 25.3 Ba–O (2.88 to 2.92 Å), 5.6 Nb–O (2.10 Å) and 2.8 Mg–O (2.12 Å) bonds per nm², for the two new faces together.", "The slab is bare and stoichiometric. A learned potential (PET-OMat) chose its cut and starting positions, from which r²SCAN relaxed it, with its middle held. A reconstruction may have been missed.", "The remaining notes are on the crystal's structure and ground state.", "In a wide-gap oxide of Ti, V, Nb, Ta, Mo or W, the gap in r²SCAN is typically 0 to 15% below the measured edge of absorption, by our tests."], "caution": "Some of these results are doubtful; see the notes after them.", "values": {"surface_energy_J_per_m2": 0.94, "ionisation_energy_eV": 5.7, "electron_affinity_eV": 2.4, "ionisation_energy_hse06_eV": 6.4, "electron_affinity_hse06_eV": 2.13, "gap_at_face_eV": 3.3, "tensile_surface_stress_averaged_over_directions_N_per_m": 0.7, "outer_atoms_move_out_from_slab_middle_A": {"O": 0.38}}, "structure": {"cell": {"a": 5.785, "c": 7.1}, "sites": [["Ba", "1a", 0, 0, 0], ["Ba", "2d", "1/3", "2/3", 0.3331], ["Mg", "1b", 0, 0, 0.5], ["Nb", "2d", "1/3", "2/3", 0.8212], ["O", "3e", 0.5, 0, 0], ["O", "6i", 0.1718, 0.8282, 0.6745]], "relaxed_in": "r²SCAN", "starting_structure": "a measured one from the Crystallography Open Database", "slab": {"atoms": 90, "thickness_A": 17.4, "surface_cell": {"a": 5.79, "b": 12.28, "gamma": 90.0}}}, "ground_state": {"method": "r²SCAN", "program": "dft", "energy_above_hull_meV_per_atom": 0, "magnetic_order": "none"}, "notes_on_the_results": {"notes": ["Relaxing moves O atoms by up to 1.5 Å, so the values are of a face that has rearranged, and may no longer end as it was cut."]}, "run_times": {"this_property": ["The learned potential PET-OMat, first guess at the structure, which DFT may not use (15 atoms): 7 s on 4 vCPUs (Intel Xeon).", "The learned potential PET-OMat, screening and relaxations of candidate slabs, 3 runs (at most 128 atoms): from 74 s (1 face) to 8.1 min (12 faces) on 16 vCPUs (AMD EPYC), summing to 13 min.", "r²SCAN relaxation in a fixed cell, 6 runs (6 k-points, cell with vacuum): from 39 s (60 atoms, 7 steps) to 2.7 min (120 atoms, 9 steps) on 16 vCPUs (AMD EPYC), summing to 8.2 min.", "r²SCAN single point, 9 runs (cell with vacuum): from 16 s (60 atoms, 6 k-points) to 80 s (120 atoms, 6 k-points) on 16 vCPUs (AMD EPYC), summing to 7.4 min.", "r²SCAN single point, 4 runs: from 17 s (15 atoms, 72 k-points) to 41 s (60 atoms, 3 k-points, cell with vacuum) on 4 vCPUs (AMD EPYC), summing to 97 s.", "r²SCAN single point with band energies, 3 runs (cell with vacuum): from 84 s (90 atoms, 8 k-points, bands at 18 k-points) to 3.5 min (120 atoms, 6 k-points, bands at 17 k-points) on 16 vCPUs (AMD EPYC), summing to 7.5 min.", "r²SCAN single point with band energies (15 atoms, 36 k-points, bands at 1 k-point): 7 s on 4 vCPUs (AMD EPYC).", "HSE06 single point with band energies (15 atoms, 36 k-points, bands at 2 k-points): 17 s on 16 vCPUs (AMD EPYC).", "HSE06 single point, 2 runs (60 atoms, cell with vacuum): 18 min (3 k-points) and 18 min (6 k-points) on 16 vCPUs (AMD EPYC).", "HSE06 single point (90 atoms, 4 k-points, cell with vacuum): 45 min on 32 vCPUs (AMD EPYC).", "Together these used 43 vCPU-hours.", "These runs were for 3 cuts of its faces together."]}}